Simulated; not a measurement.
{"fragment": "AlH(CH3)F", "formula": "AlCH4F", "face": "RuAl(110)", "about": "Part of a network of reactions for the thermal atomic layer deposition of RuAl on itself. The slab was cut from the crystal at rev-vdW-DF2's lattice (a = 2.993 Å), and is 6.3 Å thick, with its lowest 50% of atoms held and Al and Ru outermost. In rev-vdW-DF2 its surface energy is 42% above that of the lowest face that was tried, (100), at chemical potentials midway between those of the film's equilibria with its two neighbouring solids. In rev-vdW-DF2's tests of this slab with Cl, CO and an adatom, a finer k-mesh than the energies' moved an energy of adsorption by up to 0.007 eV (0.4%), a wider cell (where the site was the same) by 0.01 eV (0.6%), and more held layers by 0.05 eV (2.7%), where the percentages are of those energies' mean size. The clean slab has no moment in rev-vdW-DF2, but r²SCAN+rVV10 has a magnetic state that is 1 meV an atom lower, which isn't used.", "method": "Plane-wave PAW DFT. rev-vdW-DF2 made the structures and vibrations, from starts that learned potentials proposed, and r²SCAN+rVV10, optB88-vdW and RPBE are single points on those structures. optB88-vdW is close kin to rev-vdW-DF2, so their agreement shows little, and RPBE has no dispersion, so it binds large fragments too weakly. A star marks what is adsorbed. Each fragment is alone in its cell on a clean face, where a film that grows is crowded and rough. Energies are electronic, with no zero-point energy unless they say so. The slab is Al32Ru32, with its lowest 32 atoms held, in a cell of 1.01 nm² by 25 Å, with a dipole correction. Its k-mesh is 2×2 shifted for structures and 3×3 for energies, which are extrapolated from a Gaussian smearing of 0.2 eV. Each energy had a search for lower electronic states. rev-vdW-DF2's also tested for a magnet, and the other methods have spin only where it found one. Free molecules and solids were relaxed in rev-vdW-DF2 too, in cells and meshes of their own, and each method has one cutoff for them and the slab. Atoms count as bonded within 1.22 times the sum of their covalent radii plus 0.1 Å, and hollows of different stacking aren't told apart. Wavenumbers are with the slab held still, so by the reduced mass the stretch of a bond to one of its atoms is too low, by up to about half where that atom is much the lighter.", "search": "The learned potential PET-MAD relaxed 112 starts, which were made by docking it at random sites. It then tried 64 changes to the lowest. Another learned potential relaxed 144 more starts. DFT relaxed 5 of the proposed structures.", "known_errors": ["Against 9 binding energies of H, O and small molecules on Ru, Rh and Ir, derived from measurements, the mean absolute error was 0.33 eV (29% of the mean size) in rev-vdW-DF2, 0.49 (43%) in r²SCAN+rVV10, 0.33 (29%) in optB88-vdW and 0.29 (25%) in RPBE. In rev-vdW-DF2, all of them were too strong. RPBE's error is mostly that of NH₃ and two alkanes, which it binds too weakly or not at all. In rev-vdW-DF2, 7 differences between them of over 0.2 eV (0.61 on average) were 25% off, and 100% had the right sign. So rev-vdW-DF2 missed our pass mark (0.2 eV and 25%, with differences under 50% off and 85% right in sign). Trends between faces are barely tested. No measured case had a halogen, a precursor or a large ligand, or was on Mo or a compound.", "In all 26 whole reactions that were checked against tabulated enthalpies (of metal halides, carbonyls and RuO₄), all four methods put the way from the gaseous precursor to the film too far uphill, by a mean 1.6 to 1.9 eV a molecule (47% to 57% of the mean size). Their spread doesn't show this error, and how it's shared among the steps is unknown.", "A random 75 early fragments were searched again, about three times as hard and from another seed. In rev-vdW-DF2 that found a state over 0.1 eV lower (3% of a mean formation energy) in 6 of them, by at most 0.8 eV. The larger ones among them had had about 50 to 65 starts on PET-MAD, where later ones have 112."], "first_starts_that_became_something_else_on_PET-MAD": {"Al(CH3)F* + H*": 16, "AlF* + CH3* + H*": 3, "AlHF* + CH3*": 2}, "adsorption_energy_eV": {"reaction": "AlH(CH3)F(g) → AlH(CH3)F*", "rev-vdW-DF2": -2.78, "r²SCAN+rVV10": -3.13, "optB88-vdW": -2.72, "RPBE": -2.08, "range": "1.05 eV, 39% of their mean size (0.41 eV without RPBE)", "signs": "agree"}, "formation_energy_eV": {"reaction": "Al(solid) + CH4(g) + HF(g) → AlH(CH3)F* + 0.5 H2(g)", "rev-vdW-DF2": -3.06, "r²SCAN+rVV10": -3.3, "optB88-vdW": -3.23, "RPBE": -2.28, "range": "1.02 eV, 34% of their mean size (0.24 eV without RPBE)", "signs": "agree"}, "desorption": {"about": "Whole, by detailed balance with an ideal gas, assuming that every collision sticks with no barrier, on 15 sites a nm². It may react sooner. The adsorbate's atoms vibrate harmonically on a rigid slab, with imaginary modes and those under 50 cm⁻¹ raised to that, which understates the entropy of what is loosely bound.", "°C": [200, 300, 400], "rev-vdW-DF2_zero_point_change_on_adsorbing_eV": 0.02, "free_energy_of_adsorption_at_10_Pa_eV": {"rev-vdW-DF2": [-1.46, -1.2, -0.94], "r²SCAN+rVV10": [-1.81, -1.54, -1.28], "optB88-vdW": [-1.4, -1.14, -0.88], "RPBE": [-0.76, -0.49, -0.23]}, "log10_rate_constant_per_s": {"rev-vdW-DF2": [-11.5, -6.6, -3.1], "r²SCAN+rVV10": [-15.2, -9.6, -5.7], "optB88-vdW": [-10.9, -6.0, -2.6], "RPBE": [-4.1, -0.4, 2.2], "range": [11.1, 9.2, 7.9], "range_without_RPBE": [4.3, 3.6, 3.1]}}, "in_rev-vdW-DF2": {"bonded": "Al to 2 Al and 2 Ru; F to 1 Al; H to 1 Ru", "bonds_to_the_slab_Å": {"Al1–Ru(s)": [2.51, 2.61], "Al1–Al(s)": [2.74, 3.04], "F6–Al(s)": [1.96], "H7–Ru(s)": [1.68]}, "own_bonds_Å": {"Al1–C2": 1.95, "C2–H3": 1.1, "C2–H4": 1.1, "C2–H5": 1.1, "Al1–F6": 1.83, "Al1–H7": 1.93}, "bader_charge_e": 0.09, "bader_charges_e": {"Al1": 2.13, "C2": -0.72, "H3": 0.01, "H4": 0.0, "H5": 0.01, "F6": -0.95, "H7": -0.39}, "work_function_eV": {"clean": 4.91, "with_it": 4.93}, "d_band_centre_of_the_bonded_atoms_when_clean_eV": -0.83, "largest_move_of_a_slab_atom_Å": 0.15, "wavenumbers_cm-1": "70 75 85 124 161 172 213 285 333 476 622 644 661 770 1168 1391 1399 1712 2932 3007 3017", "poses_and_their_eV_above_it_on_the_structures_mesh": [["Al to 2 Al and 2 Ru; F to 1 Al; H to 1 Ru", 0.0], ["Al to 1 Al and 2 Ru; H to 1 Ru", 0.26]], "structure_Å": "Al1 0.00 0.00 2.03; C2 -0.86 0.17 3.77; H3 -0.13 0.49 4.53; H4 -1.67 0.91 3.74; H5 -1.29 -0.79 4.10; F6 1.43 -1.14 2.10; H7 1.05 1.58 1.68; Al(s) -1.85 1.27 -0.01; Al(s) 1.61 -1.17 0.15; Ru(s) 0.74 1.36 0.05; Ru(s) -1.05 -1.19 -0.04"}, "doubts": ["Some of these results are doubtful; see the notes after them."], "notes_on_the_results": {"doubts": ["In DFT 2 of its 5 starts didn't stay whole, and the lowest of those became AlHF* + CH3*, so this minimum may be a high and short-lived one, whose energy is no guide to how strongly the face binds it."]}, "run_times": ["a search for a fragment's poses with the learned potential PET-MAD (71 atoms): 463 s on 16 vCPUs (AMD EPYC).", "relaxations with a learned potential, and not DFT (71 atoms): 28 s on one shared H100.", "rev-vdW-DF2 relaxation of a slab, 6 runs (64 to 71 atoms): 22 to 436 s each on 16 vCPUs (AMD EPYC, Intel Xeon).", "rev-vdW-DF2 single point on a slab, with a search for lower electronic states, 3 runs (64 to 71 atoms): 15 to 615 s each on 16 vCPUs (AMD EPYC, Intel Xeon).", "r²SCAN+rVV10 single point on a slab, with a search for lower electronic states, 2 runs (64 to 71 atoms): 202 to 361 s each on 16 vCPUs (Intel Xeon).", "optB88-vdW single point on a slab, with a search for lower electronic states, 2 runs (64 to 71 atoms): 29 to 40 s each on 16 vCPUs (AMD EPYC).", "RPBE single point on a slab, with a search for lower electronic states, 2 runs (64 to 71 atoms): 24 to 28 s each on 16 vCPUs (AMD EPYC).", "rev-vdW-DF2 force constants of an adsorbate by finite differences in the DFT code, 2 runs (71 atoms): 231 to 1,015 s each on 16 vCPUs (AMD EPYC, Intel Xeon)."]}